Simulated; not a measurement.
{"formula": "HfFeSb", "space_group": "F-43m", "property": "magnetic ground state among collinear orders", "method": {"name": "r²SCAN", "program": "dft", "known_error": "On metals of V to Ni other than oxides and halides in our tests, it told rightly whether a magnet has a net moment or is an antiferromagnet in 82 of 96, made strong magnets' net moments 14% too large on average, and gave moments to 13 of 22 that have no magnetic order. Its competing phases and elements may have used any of our builds. Put on one zero, their energies agreed within 0.13 meV per atom in nine of ten, but about one magnetic run in fifty ended in another state."}, "notes": ["The moments are spins alone, and a site's is that within a sphere whose radius is about 0.4 of its atom's shortest bond.", "The values with spin–orbit coupling rest on a further run, with no atom moved and the spins started along c. All the others leave it out.", "r²SCAN puts the magnetic metals Cr, Fe and Co too low in energy beside many of their compounds, so one that has been made can seem unstable, most of all where that element is among its competing phases.", "r²SCAN can give a metal moments that are too large, or that the real one lacks, and can choose the wrong order."], "caution": "Some of these results are doubtful; see the notes after them.", "values": {"magnetic_order": "ferromagnetic", "kind_of_order_is_decided_in_this_method": true, "net_moment_μB_per_formula_unit": 1.0, "magnetisation_T": 0.2, "site_moments_μB": {"Hf": -0.27, "Fe": 1.52}, "spin_polarisation_at_fermi_level_percent": -100, "whole_band_gap_of_the_insulating_spin_eV": 0.64, "with_spin_orbit": {"sizes_of_spin_moments_μB": {"Hf": 0.27, "Fe": 1.52}, "net_spin_moment_μB_per_formula_unit": 1.0}, "without_it_on_the_same_k_points": {"sizes_of_spin_moments_μB": {"Hf": 0.27, "Fe": 1.52}, "net_spin_moment_μB_per_formula_unit": 1.0}, "list_of_orders": [{"order": "parallel spins", "energy_meV_per_magnetic_atom": 0}, {"order": "spins opposed in 2/3 of the Fe–Fe pairs at 4.33 Å and 1/3 at 6.12 Å", "energy_meV_per_magnetic_atom": 17.8}, {"order": "spins opposed in 2/3 of the Fe–Fe pairs at 4.33 Å and none at 6.12 Å", "energy_meV_per_magnetic_atom": 28}, {"order": "spins opposed in half of the Fe–Fe pairs at 4.33 Å and all at 6.12 Å", "energy_meV_per_magnetic_atom": 43}]}, "structure": {"cell": {"a": 6.123}, "sites": [["Hf", "4a", 0, 0, 0], ["Fe", "4c", 0.25, 0.25, 0.25], ["Sb", "4b", 0.5, 0.5, 0.5]], "relaxed_in": "r²SCAN", "starting_structure": "a calculated one from the Open Quantum Materials Database"}, "ground_state": {"method": "r²SCAN", "program": "dft", "energy_above_hull_meV_per_atom": 82}, "notes_on_the_results": {"notes": ["By their coarse meshes of k-points, the list's energies can be several meV off.", "The polarisation is averaged over about 0.1 eV, and is negative since it favours the minority spin.", "Learned potentials relaxed some other structures of this formula and put them higher, and DFT didn't calculate them, so one may still be lower.", "The opposed moments on Hf are too small to count in the order's name, and over 0.5 μB they would make it ferrimagnetic.", "This is the lowest state found from eight collinear starts. The list's distances and energies, per Fe, are from rougher runs with fewer k-points, on the structure relaxed from parallel spins. With the two compared states relaxed and with the full k-points, the best other state of short period (spins opposed in 2/3 of the pairs at 4.33 Å and none at 6.12 Å) lies 23 meV per Fe higher. An order that turns over less often, as with two layers up and two down, or unevenly, as with one spin in four, lies closer to parallel spins, at +18.5 meV per Fe with the full k-points, but isn't counted as the best other state. The list leaves out the state without moments, which lies at +354.", "It is a half-metal, with its gap in the majority spin."]}}